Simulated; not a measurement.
{"formula": "KLiMgO2", "space_group": "C2/m", "property": "Bader charges", "method": {"name": "r²SCAN, with Bader's analysis of the density", "program": "our DFT code", "known_error": "In our tests on over 100 crystals, our DFT code's and VASP's mean charges of an element differed by 0.01 e in the median, and by about 0.3 e at most, in perchlorates, where our DFT code's match a calculation with all the electrons."}, "notes": ["A Bader charge is not an oxidation state: in a salt it's usually smaller, and in an alloy it also counts how the atoms share the space.", "Our own script averages the atoms' charges, and gives any maximum of the density on a bond between two like atoms of a non-metal or metalloid to those atoms.", "The remaining notes are on the crystal's structure and ground state.", "The gap in r²SCAN is typically 20 to 30% too narrow, by our tests."], "values": {"mean_charges_e": {"K": 0.8, "Li": 0.87, "Mg": 1.7, "O": -1.69}, "mean_basin_volumes_Å3": {"K": 18.5, "Li": 2.9, "Mg": 5.2, "O": 19.0}}, "structure": {"cell": {"a": 10.812, "b": 3.348, "c": 8.258, "beta": 120.12}, "sites": [["K", "4i", 0.1607, 0, 0.1309], ["Li", "4i", 0.3361, 0, 0.5525], ["Mg", "4i", 0.0408, 0, 0.6803], ["O", "4i", 0.1557, 0, 0.5549], ["O", "4i", 0.4601, 0, 0.1961]], "relaxed_in": "r²SCAN", "starting_structure": "a calculated one, made by putting other elements into a structure from the Materials Project or the Crystallography Open Database and relaxing it with the learned potential PET-OMat"}, "ground_state": {"method": "r²SCAN", "program": "our DFT code", "energy_above_hull_meV_per_atom": 11, "magnetic_order": "none"}, "run_times": {"this_property": ["Our DFT code, r²SCAN single point with Bader charges (10 atoms, 300 k-points): 26 s on 4 vCPUs (Intel Xeon)."]}}